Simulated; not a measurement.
{"formula": "V2O3", "space_group": "C2/c", "property": "lattice thermal conductivity", "of": {"temperature_K": 300}, "method": {"name": "the phonons' Boltzmann equation with three-phonon, four-phonon and isotope scattering but none by spins, and wave-like tunnelling between branches, on forces from r²SCAN+U", "program": "The DFT code, phono3py 4.13 and FourPhonon 1.3, with our own scripts for the force constants", "known_error": "Our test against measurement left out runs that failed such a check."}, "notes": ["The forces are those of its antiferromagnetic order at 0 K. Heat that the spins carry is left out, and so is their scattering of phonons. In our test at 300 K, MnF₂, MnO and MnTe, and NiO and Fe₂O₃ with a U, came out at 0.7 to 1.4 times their measured conductivities, but Cr₂O₃ at 3.4 times.", "Wavevectors q are in the reciprocal axes of the conventional cell.", "The remaining notes are on the crystal's structure and ground state.", "In our tests on oxides, the gap in r²SCAN with a U missed measured ones by 0.5 eV on average, and was about as often too wide as too narrow.", "r²SCAN+U can choose the wrong magnetic order, or give one to a crystal that really has none.", "With a U, an order of the d orbitals can distort a crystal far more than it really does."], "caution": "Some of these results are doubtful; see the notes after them.", "values": {"conductivity_W_per_m_K": null}, "structure": {"cell": {"a": 8.631, "b": 5.074, "c": 5.545, "beta": 123.34}, "sites": [["V", "8f", 0.0955, 0.2469, 0.0482], ["O", "4e", 0, 0.0696, 0.25], ["O", "8f", 0.1527, 0.4, 0.7579]], "relaxed_in": "r²SCAN+U (U = 1 eV on V)", "starting_structure": "a measured one from the Crystallography Open Database"}, "ground_state": {"method": "r²SCAN+U", "program": "dft", "energy_above_hull_meV_per_atom": 0, "magnetic_order": "antiferromagnetic", "kind_of_order_is_decided_in_this_method": false}, "notes_on_the_results": {"notes": ["The conductivity isn't settled, since the fitted force constants miss the cubic forces by 26.2%, where the limit is 25%. That is a failure of the fit, which in a magnet or a metal can come of the electrons changing their state as the atoms move.", "The solution itself came to 22.6 W/(m K), as a mean over directions. That and the figures below may be far off, and count as no values. The force constants were fitted to the forces in 70 randomly displaced supercells, with Born charges found by perturbation theory with PBEsol+U, on the crystal as relaxed in that.", "By direction, the solution came to 23.8 W/(m K) along a, 20.5 along b and 23.7 along c.", "The heat capacity is 3.05 MJ/(m³ K). In displacements as large as classical thermal motion's, the cubic forces are 16% of the harmonic ones. The strongest bonds set that figure, which says little of a loosely held atom. Over all the modes, most of which carry little heat, the phonons' widths are on average 0.9% of their frequencies. Four-phonon collisions make 3% of the scattering of those that carry the heat.", "Half of the heat is carried by phonons below 112 cm⁻¹, and nine tenths below 266, in a spectrum that reaches 690. Half is carried by free paths of over 48 nm, in modes that hold 1.4% of the heat capacity. Half is carried by phonons that are faster than 4.2 km/s, and half by those that live longer than 9.8 ps. These medians follow whichever modes still carry the heat, so more scattering can raise them.", "By frequency, in steps of 50 cm⁻¹ from zero, the shares of the heat are 17, 29, 21, 13, 7, 7 and 3%, with 3% above 350. By branch, counted from the lowest at each wavevector, the first 6 carry 29, 24, 25, 3, 2 and 2%, and the other 24 together 15%.", "These are the 8 modes with the largest shares of the heat on this mesh of 990 wavevectors, each with its number of equivalent wavevectors, its frequency, speed and lifetime, and their joint share: branch 3 at q = (0, 0, 1/9), ×2, 66 cm⁻¹, 8.1 km/s, 63 ps, 2.9%; branch 3 at q = (0, 1/11, 0), ×2, 48 cm⁻¹, 7.9 km/s, 82 ps, 2.6%; branch 3 at q = (1/5, 0, −1/9), ×2, 72 cm⁻¹, 8.6 km/s, 39 ps, 2.1%; branch 1 at q = (1/5, 0, 0), ×2, 39 cm⁻¹, 4.3 km/s, 120 ps, 1.7%; branch 3 at q = (1/5, 1/11, −1/9), ×4, 86 cm⁻¹, 8.3 km/s, 20 ps, 1.6%; branch 1 at q = (0, 1/11, 0), ×2, 24 cm⁻¹, 3.9 km/s, 200 ps, 1.6%; branch 1 at q = (0, 1/11, 1/9), ×4, 42 cm⁻¹, 4.3 km/s, 71 ps, 1.5%; branch 2 at q = (1/5, 0, 0), ×2, 39 cm⁻¹, 4.2 km/s, 110 ps, 1.4%. The modes nearest Γ also stand for the longer waves that the mesh misses, so their shares, and those of the lowest frequencies, depend on the mesh.", "It would be 3% higher without four-phonon scattering, the same with one isotope of each element, and the same by relaxation times. Tunnelling between modes gives 1% of it, or 0.34 W/(m K), which is left out of the shares of the heat above. Tunnelling isn't calculated again for any figure in grains, with one isotope or without four-phonon scattering. Our own correction for the longest sound waves, which phono3py's mesh samples poorly, gives 12% of the conductivity. In grains of 100 nm, whose walls scatter every phonon, it is 13.5 W/(m K), or 60% as much.", "A separate calculation of its harmonic spectrum, by frozen waves, found no imaginary mode at its own wavevectors.", "The remaining notes are on the crystal's structure and ground state.", "The crystal's relaxation began in space group R-3c with 10 atoms in the primitive cell, and didn't keep that symmetry.", "The magnetic order is undecided, since the states that were compared may fill their orbitals differently.", "Against the structure on which the magnetic orders were first compared, the lowest one's relaxation strains the crystal by up to 2.5% and shifts atoms by up to 0.07 Å."]}, "run_times": {"this_property": ["Drawing of randomly displaced supercells: 2 s on 4 vCPUs (AMD EPYC).", "r²SCAN+U single point, 70 runs (spin-polarised): from 1.9 min (60 atoms, 12 k-points) to 15 min (100 atoms, 18 k-points) on 16 vCPUs, summing to 6.9 h.", "r²SCAN+U single point, 4 runs (spin-polarised): from 4.4 min (60 atoms, 16 k-points) to 24 min (100 atoms, 2×2×2 k-mesh) on 32 vCPUs, summing to 50 min.", "r²SCAN+U single point, with its SCF unconverged, 3 runs (spin-polarised): from 6.9 min (80 atoms, 2×2×2 k-mesh) to 16 min (100 atoms, 2×2×2 k-mesh) on 16 vCPUs (AMD EPYC), summing to 34 min.", "PBEsol+U single point, 4 runs (20 atoms, spin-polarised): from 9 s (36 k-points, light settings) to 25 s (48 k-points) on 4 vCPUs (AMD EPYC), summing to 68 s.", "PBEsol+U single point, 2 runs (20 atoms, spin-polarised): 17 s (200 k-points) and 49 s (256 k-points) on 16 vCPUs.", "PBEsol+U search for the lowest filling of the orbitals, 2 runs (20 atoms, 18 k-points, spin-polarised, light settings): 7 to 44 s each on 4 vCPUs (AMD EPYC).", "PBEsol+U relaxation (20 atoms, 96 k-points, spin-polarised, 6 steps): 41 s on 16 vCPUs (AMD EPYC).", "PBEsol+U single point with band energies, 2 runs (20 atoms, 200 k-points, spin-polarised): 13 s (bands at 33 k-points) and 39 s (bands at 194 k-points) on 16 vCPUs (AMD EPYC).", "PBEsol+U DFPT permittivity and Born charges with their ground state (20 atoms, 120 k-points, 640-point k-mesh for the field's response in a reduced basis, spin-polarised): 4.9 min on 32 vCPUs (AMD EPYC).", "phono3py and FourPhonon, phonon Boltzmann transport with three-phonon scattering and randomly sampled four-phonon processes, after a fit of force constants to given forces (10 atoms, 990 three-phonon q-points): 3.8 min on 16 vCPUs (Intel Xeon).", "Together these used 151 vCPU-hours."]}}